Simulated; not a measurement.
{"formula": "Na2AlF5", "space_group": "Cmcm", "property": "spin–orbit splittings at the band edges", "method": {"name": "r²SCAN with spin–orbit coupling", "program": "dft", "known_error": "In our tests on 11 semiconductors with no atom heavier than tellurium, r²SCAN's split-off energies were typically 5% under the measured ones (in Carrier and Wei, arXiv:cond-mat/0403409), while its gaps are usually too narrow, and its spin splittings have had only one test against measurement (Sakano et al., arXiv:1205.3005)."}, "notes": ["The bands, and so the gap, were made self-consistent with spin–orbit coupling, with no atom moved.", "The crystal has an inversion, which with time reversal keeps every level twofold, so no band's spins are split.", "The remaining notes are on the crystal's structure and ground state.", "The gap of a halide in r²SCAN is typically 25 to 35% too narrow, by our tests."], "values": {"r²SCAN_gap_without_the_coupling_eV": 7.34, "r²SCAN_gap_with_the_coupling_eV": 7.34, "valence_top_at": "Γ", "conduction_bottom_at": "Γ", "valence_spin_splitting_meV": 0, "valence_spin_splitting_coefficient_α_eV_Å": 0, "conduction_spin_splitting_meV": 0, "conduction_spin_splitting_coefficient_α_eV_Å": 0}, "structure": {"cell": {"a": 3.708, "b": 11.28, "c": 10.328}, "sites": [["Na", "8f", 0, 0.1369, 0.0649], ["Al", "4c", 0, 0.8425, 0.25], ["F", "4c", 0, 0.3313, 0.25], ["F", "8f", 0, 0.048, 0.6276], ["F", "8f", 0, 0.2699, 0.6234]], "relaxed_in": "r²SCAN", "starting_structure": "a calculated one from the Alexandria database"}, "ground_state": {"method": "r²SCAN", "program": "dft", "energy_above_hull_meV_per_atom": 39, "magnetic_order": "none"}, "notes_on_the_results": {"notes": ["Without the coupling, neither edge is a threefold level that lies clear of the other bands, so no split-off energy is given."]}, "run_times": {"this_property": ["r²SCAN+SOC single point with band energies (16 atoms, 48 k-points, with a search for the band edges over many further k-points): 11 s on 16 vCPUs (Intel Xeon)."]}}